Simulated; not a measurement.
{"reaction": "Zr(GeH3)Cl3 → ZrCl3 + GeH3", "what": "Loss of GeH3 from trichloro(germyl)zirconium as a radical, in the gas", "ligands": {"GeH3": "germyl"}, "about": "Each species is calculated as one uncharged molecule in vacuum, in its lowest form found, whatever its form in a real solid, liquid or vapour. Molecules are chosen to fill series, and some have never been made.", "series": ["Loss of GeH3 from M(GeH3)Cl3 as a radical, in the gas", "Loss of X from ZrCl3X as a radical, in the gas"], "method": {"program": "The DFT code, in Gaussian basis sets, with all electrons and scalar relativity (X2C).", "structures": "Shapes, conformers and spins were searched with the learned potential OrbMol-v2. The lowest few of each spin were then relaxed in PBE0-D3(BJ), which also gave the harmonic vibrations. That used x2c-TZVPPall on C and H, and the energies' basis on other atoms.", "energies": "Single points on those structures, each with a search for lower electronic states, in x2c-TZVPPall (quadruple zeta from K on) with added diffuse functions, and with no counterpoise correction. Open shells are unrestricted, and so is a singlet where that lowers it. Each species has the spin that is lowest in ωB97M-V, which is the main method. ωB97M(2) is a double hybrid. Its second-order term can fail badly for a partly filled d shell, above all in the first row.", "CCSD(T)": "On restricted Hartree–Fock orbitals, in x2c-TZVPPall, plus MP2's change on going to x2c-QZVPPall with added diffuse functions. Hf to Hg instead have cc-pwCVTZ-PP and cc-pwCVQZ-PP, with core potentials. The valence is correlated, with any shells just under it, and the rest is frozen. It isn't extrapolated to a complete basis.", "thermal_terms": "An ideal gas at 1 bar, of rigid rotors with PBE0-D3(BJ)'s unscaled harmonic vibrations. The entropy of modes under about 100 cm⁻¹ is damped by Grimme's formula. Only one conformer counts, so entropies and free energies of floppy molecules are rough. All the methods share these terms, and the spin–orbit shift.", "charges_and_bond_orders": "Intrinsic charges and spin populations come from the DFT code's own form of intrinsic atomic orbitals, and bond orders are Wiberg–Mayer indices in similar orbitals.", "spin_orbit_coupling": "Its shift is that of self-consistent two-component PBE0, in a triple-zeta basis with spin–orbit core potentials on heavy atoms. A light degenerate radical has its first-order lowering instead, and a free F, Cl or Br atom has its hydride's shift plus that lowering (an atom's from the DFT code's built-in PBE atom)."}, "check_against_measurements": "This reaction counts as unchecked, as the check had too few cases like it. On 30 measured transition metals' bond enthalpies (nearly all to F, Cl or methyl, and none of them to Zr or Hf), ωB97M-V is off by a mean of 18 kJ/mol (4.8%), and passes the marks that were set beforehand.", "check_of_the_search": "Of 139 random reactions that were searched again, with 2.5 times the effort and other random starts, 0 of 263 species and 2 of 32 saddles came out over 4 kJ/mol lower. The largest fall in a barrier was 41 kJ/mol (13%). The reaction enthalpies moved by a mean of 0.1 kJ/mol (0.04%). That leaves out 1 whose repeat hadn't ended.", "products_less_reactants": {"enthalpy_at_298_K_kJ_per_mol": {"ωB97M-V": 218.1, "PBE0-D3(BJ)": 223.9, "r²SCAN-D4": 219.8, "ωB97M(2)": 225.8, "CCSD(T)": 230.0}, "agreement": "The 5 values agree on its sign. They span 12 kJ/mol, or 5% of ωB97M-V's.", "its_parts_kJ_per_mol": {"ωB97M-V electronic energy": 224.9, "spin–orbit shift": -0.1, "PBE0-D3(BJ) zero-point energy": -7.3, "heating to 298 K": 0.6}, "PBE0-D3(BJ)_entropy_at_298_K_J_per_mol_K": 155, "ωB97M-V_Gibbs_energy_at_1_bar_kJ_per_mol": {"298 K": 172, "500 K": 139, "700 K": 107}, "D3(BJ)_dispersion's_part_of_PBE0's_value_kJ_per_mol": 10.5}, "the_broken_bond_in_PBE0-D3(BJ)": {"ligand": "GeH3", "distances_Å": {"Zr–Ge": 2.737}, "bond_order": 0.91, "relaxed_force_constant_N_per_m": 113, "ligand's_intrinsic_charge_e": -0.25, "ligand's_Bader_charge_e": -0.34, "electronic_energy_to_part_the_unrelaxed_fragments_kJ_per_mol": 244, "their_relaxation_afterwards_kJ_per_mol": {"the rest": -10, "the ligand": -3}}, "ceilings_on_the_rate": {"method": "A rough ceiling, as no path was searched: the equilibrium constant, times the rate at which the two products would rejoin if every collision of hard spheres 5 Å across did so, and at most kT/h. A barrier to rejoining, a change of spin or the need to line up makes the real rate lower, perhaps by powers of ten. It's the forward rate alone, in the high-pressure limit, so a small molecule at a reactor's pressure can be far slower, and a surface far faster. The rates aren't checked against measurements, and an error of 10 kJ/mol changes one 8-fold at 300 °C. The methods share their entropies, whose error can be tenfold too, and isn't in the spread.", "200 °C": {"log10_of_the_rate_per_s": {"ωB97M-V": -6.1, "PBE0-D3(BJ)": -6.7, "r²SCAN-D4": -6.3, "ωB97M(2)": -7.0, "CCSD(T)": -7.4}, "spread_across_methods_in_powers_of_ten": 1.3, "in_ωB97M-V": {"set_by": "the products' parting", "ΔH_kJ_per_mol": 216, "log10_of_the_prefactor_of_exp(−ΔH/RT)_per_s": 17.7}}, "300 °C": {"log10_of_the_rate_per_s": {"ωB97M-V": -1.9, "PBE0-D3(BJ)": -2.4, "r²SCAN-D4": -2.1, "ωB97M(2)": -2.6, "CCSD(T)": -3.0}, "spread_across_methods_in_powers_of_ten": 1.1, "in_ωB97M-V": {"set_by": "the products' parting", "ΔH_kJ_per_mol": 214, "log10_of_the_prefactor_of_exp(−ΔH/RT)_per_s": 17.6}}, "400 °C": {"log10_of_the_rate_per_s": {"ωB97M-V": 1.0, "PBE0-D3(BJ)": 0.6, "r²SCAN-D4": 0.9, "ωB97M(2)": 0.4, "CCSD(T)": 0.1}, "spread_across_methods_in_powers_of_ten": 0.9, "in_ωB97M-V": {"set_by": "the products' parting", "ΔH_kJ_per_mol": 213, "log10_of_the_prefactor_of_exp(−ΔH/RT)_per_s": 17.5}}}, "species": [{"species": "Zr(GeH3)Cl3", "name": "trichloro(germyl)zirconium", "formula": "H3Cl3GeZr", "spin": "singlet", "starts_relaxed": {"by the learned potential": 16, "by DFT, until clearly higher": 4}, "in_PBE0-D3(BJ)": {"bonds_to_the_centre": [{"ligand": "GeH3", "count": 1, "distances_Å": {"Zr–Ge": 2.737}, "bond_order": 0.91, "relaxed_force_constant_N_per_m": 113, "ligand's_intrinsic_charge_e": -0.25}, {"ligand": "Cl", "count": 3, "distances_Å": {"Zr–Cl": 2.313}, "bond_order": 1.08, "relaxed_force_constant_N_per_m": 246, "ligand's_intrinsic_charge_e": -0.31}], "angles_degrees": {"Cl–Zr–Cl": [115], "Cl–Zr–Ge": [104]}, "centre's_charge_e": {"intrinsic": 1.18, "Bader": 2.15}, "dipole_moment_D": 0.61, "highest_filled_level_eV": -7.68, "orbital_gap_eV": 4.83, "zero_point_energy_kJ_per_mol": 68.4, "entropy_at_298_K_J_per_mol_K": 416, "strongest_harmonic_infrared_bands_[cm⁻¹,km/mol]": [[434, 194], [764, 274], [879, 50], [2102, 77], [2117, 201]], "atoms_Å": "Zr 0.000 0.000 0.000; Ge -1.756 0.744 1.963; H -1.032 1.145 3.255; H -2.614 1.942 1.539; H -2.720 -0.394 2.325; Cl 1.299 1.887 -0.319; Cl 1.124 -1.798 0.926; Cl -1.372 -0.537 -1.784"}}, {"species": "ZrCl3", "name": "zirconium trichloride", "formula": "Cl3Zr", "spin": "doublet", "⟨S²⟩_in_ωB97M-V": 0.751, "starts_relaxed": {"by the learned potential": 16, "by DFT, until clearly higher": 5}, "in_PBE0-D3(BJ)": {"bonds_to_the_centre": [{"ligand": "Cl", "count": 3, "distances_Å": {"Zr–Cl": 2.327}, "bond_order": 1.03, "relaxed_force_constant_N_per_m": 235, "ligand's_intrinsic_charge_e": -0.36}], "angles_degrees": {"Cl–Zr–Cl": [120]}, "centre's_charge_e": {"intrinsic": 1.07, "Bader": 1.92}, "centre's_intrinsic_spin_population": 1.05, "dipole_moment_D": 0.0, "highest_filled_level_eV": -6.25, "orbital_gap_eV": 3.61, "zero_point_energy_kJ_per_mol": 8.6, "entropy_at_298_K_J_per_mol_K": 342, "strongest_harmonic_infrared_bands_[cm⁻¹,km/mol]": [[423, 245]], "atoms_Å": "Zr 0.000 0.000 0.000; Cl 0.529 -2.262 0.126; Cl -2.108 0.664 -0.728; Cl 1.581 1.598 0.600"}}, {"species": "GeH3", "name": "germyl radical", "formula": "H3Ge", "smiles": "[GeH3]", "spin": "doublet", "⟨S²⟩_in_ωB97M-V": 0.751}], "run_times": ["search over shapes, conformers and spins, with the learned potential OrbMol-v2, 3 runs (4 to 8 atoms): 11 to 18 s each on 4 vCPUs (AMD EPYC).", "PBE0-D3(BJ) relaxations and vibrations, in the DFT code, 3 runs (4 to 8 atoms): 54 to 670 s each on 4 vCPUs (AMD EPYC).", "single points in four functionals, with PBE0's charges and bond orders, in the DFT code, 3 runs (4 to 8 atoms): 15 to 175 s each on 4 vCPUs (AMD EPYC).", "PBE0 single points without and with spin–orbit coupling, in the DFT code, 3 runs (4 to 8 atoms): 8 to 27 s each on 4 vCPUs (AMD EPYC).", "CCSD(T) in a triple-zeta basis, and MP2 in a quadruple-zeta one, in the DFT code (8 atoms): 75 s on 16 vCPUs (AMD EPYC).", "CCSD(T) in a triple-zeta basis, and MP2 in a quadruple-zeta one, in the DFT code (4 atoms): 82 s on 8 vCPUs (AMD EPYC).", "CCSD(T) in a triple-zeta basis, and MP2 in a quadruple-zeta one, in the DFT code (4 atoms): 16 s on 4 vCPUs (AMD EPYC).", "PBE0-D3(BJ) single points of the two unrelaxed fragments, in the DFT code (4 atoms): 16 s on 4 vCPUs (AMD EPYC)."]}